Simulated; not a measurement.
{"formula": "Ba2SiO4", "space_group": "Pnma", "property": "an insulator's quasiparticle gap, as photoemission measures it", "method": {"name": "G₀W₀, starting from the crystal as relaxed in r²SCAN", "program": "dft", "settings": {"start": "r²SCAN"}, "as_run": ["G₀W₀ from r²SCAN, by the DFT code, on the structure that r²SCAN relaxed in the DFT code, with the screening's full dependence on frequency and without spin–orbit coupling or phonons."], "by_quantity": ["band gap, least direct gap: G₀W₀ from r²SCAN"], "in_general": "One step of many-body perturbation theory corrects a starting functional's band edges for screened exchange and correlation. Excitons, phonons and spin–orbit coupling, which usually lower absorption edges, are left out. Started from r²SCAN it averaged 0.1 eV above 24 simple solids' measured gaps, and started from HSE06 0.3, scattering by 0.2. From r²SCAN, shallow filled d levels left gaps too narrow, by 1.4 eV in CuCl and 0.5 in ZnO, probably partly because our basis is incomplete. The DFT code calculates the quasiparticle levels. Our own scripts extrapolate them in plane waves and k-points, interpolate the corrections onto the crystal's denser bands, and for heavy atoms may estimate spin–orbit coupling from its effect in r²SCAN."}, "notes": ["G₀W₀ from r²SCAN, by the DFT code, on the structure that r²SCAN relaxed in the DFT code, with the screening's full dependence on frequency and without spin–orbit coupling or phonons."], "structure": {"cell": {"a": 7.521, "b": 5.802, "c": 10.257}, "sites": [["Ba", "4c", 0.0086, 0.25, 0.1943], ["Ba", "4c", 0.3389, 0.25, 0.9155], ["Si", "4c", 0.272, 0.25, 0.5794], ["O", "4c", 0.194, 0.25, 0.4291], ["O", "4c", 0.4886, 0.25, 0.584], ["O", "8d", 0.1929, 0.0189, 0.6499]], "relaxed_in": "r²SCAN", "starting_structure": "a calculated one from the Materials Project"}, "values": {"band_gap_by_G₀W₀_from_r²SCAN_in_eV": 7.47, "least_direct_gap_by_G₀W₀_from_r²SCAN_in_eV": 7.47, "excess_of_the_least_direct_gap_over_the_band_gap_by_G₀W₀_from_r²SCAN_in_eV": 0}, "notes_on_the_results": {"notes": ["Band gap by G₀W₀: 7.47 eV, direct, at Γ. Other k-points, in another valley or along a flat band, lie so near an edge in energy that whether the gap is direct is too close to tell. Taken at face value, the valence band is 0.02 eV lower at a point near k = (0, 0.22, 0.18) than at Γ. Here k is in the reciprocal axes of the conventional cell.", "In r²SCAN, G₀W₀'s two edge states lie 5.40 eV apart. With bare exact exchange in place of r²SCAN's exchange and correlation they would lie 15.0 eV apart, so screening takes back 7.5 eV. The quasiparticles' weights Z are 0.78 at the top and 0.85 at the bottom.", "Convergence: 16 k-points, with the screening and the empty bands cut off at 100 eV, give an unconverged 6.87 eV. Extrapolating the mesh, from 8 and 16 points, changes that by 0.00 eV. Extrapolating the basis, by runs with harder PAW files and cutoffs of up to 260 eV on a coarser mesh, and by a remainder that is fitted to higher cutoffs in small cells, changes it by +0.60 eV. The numerical error is about ±0.11 eV, mostly from the basis.", "Spin–orbit coupling changes r²SCAN's gap by under 0.02 eV."], "on_the_method": {"caveats": ["The numerical error is about ±0.11 eV, mostly from the basis."], "uncertainty_of_the_calculation": {"band gap": "0.11 eV"}}}, "run_times": {"this_calculation": ["G₀W₀@r²SCAN quasiparticle energies with their ground state, 4 runs (28 atoms): from 71 s (2 k-points, 1,190 bands, 105 eV screening cutoff) to 11 min (16 k-points, 1,112 bands, 100 eV screening cutoff) on 16 vCPUs, summing to 27 min.", "G₀W₀@r²SCAN quasiparticle energies with their ground state (28 atoms, 2 k-points, 1,112 bands, 100 eV screening cutoff): 3.6 min on 4 vCPUs (Intel Xeon).", "G₀W₀@r²SCAN quasiparticle energies with their ground state (28 atoms, 2 k-points, 4,357 bands, 260 eV screening cutoff): 13 min on 60 vCPUs (AMD EPYC).", "r²SCAN single point with band energies (28 atoms, 24 k-points, bands at 2 k-points): 43 s on 4 vCPUs (Intel Xeon).", "r²SCAN+SOC single point with band energies (28 atoms, 24 k-points, with a search for the band edges over many further k-points): 17 min on 16 vCPUs (Intel Xeon).", "Together these used 24 vCPU-hours."]}}